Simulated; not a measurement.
{"formula": "Cs2Ba2(CO3)3", "space_group": "I2_13", "property": "second-order optical susceptibility", "method": {"name": "r²SCAN perturbation theory to third order, for the electrons at low frequency with the ions held", "program": "The DFT code, with our own scripts for the figures over directions", "known_error": "In our tests on 17 crystals with gaps over 1.5 eV in r²SCAN, a main entry was typically 15% from the one measured with infrared light and at worst 3 times it, in NaNO₂, and small entries were far rougher."}, "notes": ["The response has local fields but no excitons, and keeps r²SCAN's own gap, which is about 5.2 eV on its k-mesh, though a mesh can miss the band edges.", "d is half of χ⁽²⁾, in Voigt's notation with x, y and z along a, b and c. Symmetry, and Kleinman's at low frequency, gives the entries that aren't listed, and all change sign in the inverted crystal.", "A powder's d is Kurtz and Perry's root mean square over orientations, which ignores phase matching. The largest d is a size, without its sign.", "Miller's ratio is the powder's d over the cube of the mean linear susceptibility.", "A direction in square brackets is a lattice vector's.", "The remaining notes are on the crystal's structure and ground state.", "The gap in r²SCAN is typically 20 to 30% too narrow, by our tests."], "structure": {"cell": {"a": 10.364}, "sites": [["Cs", "8a", 0.0594, 0.0594, 0.0594], ["Ba", "8a", 0.2902, 0.2902, 0.2902], ["C", "12b", 0.4103, 0, 0.25], ["O", "12b", 0.2851, 0, 0.25], ["O", "24c", 0.0283, 0.1065, 0.7672]], "relaxed_in": "r²SCAN", "starting_structure": "a calculated one from the Materials Project"}, "values": {"powder_d_pm_per_V": 0.21, "largest_d_with_pump_and_harmonic_polarised_alike_pm_per_V": 0.28, "light_polarised_for_that_d": "along [111]", "d_pm_per_V": {"d14": -0.25}, "refractive_index": 1.629, "miller_ratio_pm_per_V": 0.046}, "ground_state": {"method": "r²SCAN", "program": "dft", "energy_above_hull_meV_per_atom": 0, "magnetic_order": "none"}, "run_times": {"this_property": ["r²SCAN DFPT Raman tensors and χ⁽²⁾ with their ground state (32 atoms, 2×2×2 k-mesh, further k-points of its own for the field's response): 49 s on 16 vCPUs (Intel Xeon)."]}}